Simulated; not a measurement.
{"formula": "Y5RuPd4", "space_group": "P4/mmm", "property": "Bader charges", "method": {"name": "r²SCAN, with Bader's analysis of the density", "program": "our DFT code", "known_error": "In our tests on over 100 crystals, our DFT code's and VASP's mean charges of an element differed by 0.01 e in the median, and by about 0.3 e at most, in perchlorates, where our DFT code's match a calculation with all the electrons."}, "notes": ["Sites are numbered by element in the order of the structure's list, and are given only where an element's atoms differ by 0.05 e or more.", "A Bader charge is not an oxidation state: in a salt it's usually smaller, and in an alloy it also counts how the atoms share the space.", "Our own script averages the atoms' charges, and gives any maximum of the density on a bond between two like atoms of a non-metal or metalloid to those atoms.", "Electrons between the atoms, as in an electride, count as an atom's unless the density has a maximum there."], "values": {"mean_charges_e": {"Y": 1.62, "Ru": -1.76, "Pd": -1.58}, "charges_of_unlike_sites_e": {"Y1": 1.66, "Y2": 1.65, "Y3": 1.57, "Pd1": -1.63, "Pd2": -1.54}, "mean_basin_volumes_Å3": {"Y": 15.3, "Ru": 26.5, "Pd": 26.8}}, "structure": {"cell": {"a": 3.463, "c": 17.511}, "sites": [["Y", "1a", 0, 0, 0], ["Y", "2g", 0, 0, 0.2022], ["Y", "2g", 0, 0, 0.4058], ["Ru", "1d", 0.5, 0.5, 0.5], ["Pd", "2h", 0.5, 0.5, 0.1017], ["Pd", "2h", 0.5, 0.5, 0.3013]], "relaxed_in": "r²SCAN", "starting_structure": "a calculated one from the Alexandria database"}, "ground_state": {"method": "r²SCAN", "program": "our DFT code", "energy_above_hull_meV_per_atom": 19, "magnetic_order": "none"}, "run_times": {"this_property": ["Our DFT code, r²SCAN single point with Bader charges (10 atoms, 392 k-points): 32 s on 4 vCPUs (AMD EPYC)."]}}